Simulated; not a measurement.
{"formula": "MgZnO2", "space_group": "Pmc2_1", "property": "point defect", "of": {"defect": "interstitial O"}, "method": {"name": "HSE06 supercell at one k-point, with the atoms relaxed from where r²SCAN left them after a search in PBEsol, and corrected for its size", "program": "VASP 6.6.1, with our DFT code for the band gap and the permittivities, and pydefect 0.10.1 for the correction", "known_error": "This sort of defect wasn't checked systematically, but donors' levels deeper than 0.1 eV were 0.3 eV from measured ones on average, and anion vacancies' 0.5 eV; those tests had no relaxation in the hybrid."}, "notes": ["Charges from +2 to −2 were calculated, in a supercell of 64 atoms whose images lie 10.0 Å apart. There, at one mean-value k-point, away from Γ, VASP relaxed 33 defect structures with PBEsol, and then, with r²SCAN, the best at each charge that the defect held. A relaxation stops, often at its first step in the second functional, once it is predicted to gain under 4 meV more in the first or 8 meV in the second, and that gain is counted. One that runs out of steps may have up to 50 meV left. The size correction (after Kumagai and Oba) uses a static permittivity of 6.5 to 7.7 by axis.", "Only its likeliest places were calculated, so a lower one may have been missed.", "The remaining notes are on the crystal's structure and ground state.", "The gap in r²SCAN is typically 20 to 30% too narrow, by our tests."], "caution": "Some of these results are doubtful; see the notes after them.", "structure": {"cell": {"a": 3.265, "b": 5.614, "c": 5.153}, "sites": [["Mg", "2a", 0, 0.1706, 0], ["Zn", "2b", 0.5, 0.3329, 0.5002], ["O", "2a", 0, 0.1638, 0.6163], ["O", "2b", 0.5, 0.3324, 0.1146]], "relaxed_in": "r²SCAN", "starting_structure": "an ordered model of a disordered alloy, made by putting other elements into a structure from the Materials Project or the Crystallography Open Database and relaxing it with the learned potential PET-OMat"}, "values": {"stable_charges": null, "transition_levels": null}, "ground_state": {"method": "r²SCAN", "program": "our DFT code", "energy_above_hull_meV_per_atom": 51, "magnetic_order": "none"}, "notes_on_the_results": {"notes": ["VASP then relaxed the perfect cell and six of the defect's structures in HSE06, on the same lattice. The perfect cell's atoms moved by up to 0.01 Å, which gained 0.00 eV, and the defect's structures were given the same moves beforehand. The valence-band top is the perfect cell's highest level, moved by r²SCAN's step from its k-point to the true top, and the gap of 3.9 eV is HSE06's by our DFT code.", "With r²SCAN, VASP also ran the states that are stable or nearly so in a larger supercell, of 160 atoms whose images lie 13.1 Å apart, but at a charge of +2, a carrier that was held in the first cell didn't stay localised there. So they all keep the first cell's energies, of which that state's is less sure than usual.", "Its levels in HSE06 aren't settled, since not every run finished soundly.", "Counting from the valence-band top, the study from r²SCAN's energies, in the same gap, has (+1/0) at 0.71 eV; (0/−2) at 3.03 eV.", "These further numbers aren't settled. By HSE06's own states, at +1, 0, −1 and −2, (+1/0) lies 0.66 eV above the valence-band top, the metastable (−1/−2) lies 0.96 eV below the conduction-band bottom and (0/−2) lies 0.72 eV below the conduction-band bottom.", "Another form of this crystal is 1 meV per atom lower, so this one may be unstable to a distortion that this supercell can't hold."]}, "run_times": {"this_property": ["Our DFT code, r²SCAN single point (8 atoms, 90 k-points): 12 s on 4 vCPUs (Intel Xeon).", "Our DFT code, HSE06 single point with band energies (8 atoms, 108 k-points, bands at 4 k-points): 38 s on 16 vCPUs (AMD EPYC).", "Our DFT code, r²SCAN single point with band energies (8 atoms, 250 k-points, bands at 4 k-points): 14 s on 4 vCPUs (Intel Xeon).", "Our DFT code, r²SCAN DFPT Γ-point phonons, permittivity and Born charges with their ground state (8 atoms, 160 k-points, further k-points of its own for the field's response): 16 s on 16 vCPUs (AMD EPYC).", "pydefect, finite-size charge corrections, 41 runs: 2 to 3 s each on 4 vCPUs (AMD EPYC), summing to 93 s.", "Its runs, timed or not, include those on the perfect crystal, and the semilocal search for the defect's structures."]}}